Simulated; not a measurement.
{"series": "on α-cristobalite SiO₂(101) with 4.9 single silanols per nm²: first HfI₄ binds at O–H and loses I as HI; and in this step H₂O replaces the grafted group's I with OH, releasing HI, with or without a helper, whose own adsorption counts in energies from the gas", "what_changes": "the helping molecule", "about": "These values are gathered from the members' own records, and the series may have further members that aren't given here. A pair of members is compared in the methods that have both. The methods disagree on it if two put it in opposite orders, each by more than any stated margin, and it's otherwise too close to tell if one is within that margin. Signs are counted likewise. A percentage is null where the mean size is within the margin. Agreement between methods doesn't show that they're right.", "quantities": [{"quantity": "the largest rise on the whole way from the reactants to the products, any desorption included, in eV", "methods_and_checks": ["Plane-wave PAW DFT on slabs in the DFT code, with no zero-point terms. A learned potential proposed the structures, r²SCAN+rVV10 converged them, and any other method is a single point on those. This sort of step missed our check against measurements. Against 4 measured apparent activation energies, of silanes with silica's OH and of water with Al–CH₃, with zero-point terms added, r²SCAN+rVV10 was off by 0.27 eV on average (31% of their mean size), and too low in 2. On the same structures the error was 0.26 eV (30%) in HSE06-D3(BJ), 0.28 eV (33%) in rev-vdW-DF2, 0.48 eV (56%) in RPBE. Of 5 differences over 0.3 eV between those cases, r²SCAN+rVV10 had the right sign in 3, and was off by 0.45 eV (55%) on average. One reference was measured in supercritical CO₂, and one is our slope through two measured rates. No barrier of a metal precursor, or on a nitride, was checked. As a rough test of energies, one molecule's ligand exchanges in r²SCAN+rVV10 released this share of a whole cycle's measured heat, which includes the film's condensation: 72% for Al₂O₃. RPBE has no dispersion term, so can put a state that dispersion binds, as it does a large adsorbed molecule, far too high. The methods' agreement is therefore also counted without it."], "members": [{"member": "none", "r²SCAN+rVV10": 1.22, "HSE06-D3(BJ)": 1.39, "rev-vdW-DF2": 1.07, "RPBE": 1.1, "ωB97M-V": 1.19}, {"member": "one H₂O from the gas, which passes the proton on", "note": "Its own record lists a doubt.", "r²SCAN+rVV10": 1.9, "HSE06-D3(BJ)": 1.98, "rev-vdW-DF2": 1.67, "ωB97M-V": 1.84}], "agreement": {"margin": 0.03, "all methods but RPBE": {"on_each_member's_sign": {"agree": 2, "disagree": 0}, "on_each_pair's_order": {"agree": 1, "disagree": 0}}, "all methods": {"on_each_member's_sign": {"agree": 2, "disagree": 0}, "on_each_pair's_order": {"agree": 1, "disagree": 0}}, "HSE06-D3(BJ) against r²SCAN+rVV10": {"on_each_member's_sign": {"agree": 2, "disagree": 0}, "on_each_pair's_order": {"agree": 1, "disagree": 0}, "mean_difference": 0.125, "mean_absolute_difference_as_percent_of_the_mean_size": 8.0, "mean_absolute_difference_in_changes_between_members_as_percent_of_their_mean_size": 13.2}, "rev-vdW-DF2 against r²SCAN+rVV10": {"on_each_member's_sign": {"agree": 2, "disagree": 0}, "on_each_pair's_order": {"agree": 1, "disagree": 0}, "mean_difference": -0.19, "mean_absolute_difference_as_percent_of_the_mean_size": 12.2, "mean_absolute_difference_in_changes_between_members_as_percent_of_their_mean_size": 11.8}, "ωB97M-V against r²SCAN+rVV10": {"on_each_member's_sign": {"agree": 2, "disagree": 0}, "on_each_pair's_order": {"agree": 1, "disagree": 0}, "mean_difference": -0.045, "mean_absolute_difference_as_percent_of_the_mean_size": 2.9, "mean_absolute_difference_in_changes_between_members_as_percent_of_their_mean_size": 4.4}}}, {"quantity": "the adsorption energy, in eV", "methods_and_checks": ["Plane-wave PAW DFT on slabs in the DFT code, with no zero-point terms. A learned potential proposed the structures, r²SCAN+rVV10 converged them, and any other method is a single point on those. This sort of step missed our check against measurements. Against 4 measured apparent activation energies, of silanes with silica's OH and of water with Al–CH₃, with zero-point terms added, r²SCAN+rVV10 was off by 0.27 eV on average (31% of their mean size), and too low in 2. On the same structures the error was 0.26 eV (30%) in HSE06-D3(BJ), 0.28 eV (33%) in rev-vdW-DF2, 0.48 eV (56%) in RPBE. Of 5 differences over 0.3 eV between those cases, r²SCAN+rVV10 had the right sign in 3, and was off by 0.45 eV (55%) on average. One reference was measured in supercritical CO₂, and one is our slope through two measured rates. No barrier of a metal precursor, or on a nitride, was checked. As a rough test of energies, one molecule's ligand exchanges in r²SCAN+rVV10 released this share of a whole cycle's measured heat, which includes the film's condensation: 72% for Al₂O₃. RPBE has no dispersion term, so can put a state that dispersion binds, as it does a large adsorbed molecule, far too high. The methods' agreement is therefore also counted without it."], "members": [{"member": "none", "note": "In its adsorbed state a bond of the surface's own has already changed.", "r²SCAN+rVV10": -1.16, "HSE06-D3(BJ)": -1.16, "rev-vdW-DF2": -1.04, "RPBE": -0.78, "ωB97M-V": -1.12}, {"member": "one H₂O from the gas, which passes the proton on", "note": "Its own record lists a doubt.", "r²SCAN+rVV10": -1.85, "HSE06-D3(BJ)": -1.74, "rev-vdW-DF2": -1.64, "RPBE": -0.73, "ωB97M-V": -1.77}], "agreement": {"margin": 0.03, "all methods but RPBE": {"on_each_member's_sign": {"agree": 2, "disagree": 0}, "on_each_pair's_order": {"agree": 1, "disagree": 0}}, "all methods": {"on_each_member's_sign": {"agree": 2, "disagree": 0}, "on_each_pair's_order": {"agree": 0, "disagree": 1}}, "HSE06-D3(BJ) against r²SCAN+rVV10": {"on_each_member's_sign": {"agree": 2, "disagree": 0}, "on_each_pair's_order": {"agree": 1, "disagree": 0}, "mean_difference": 0.055, "mean_absolute_difference_as_percent_of_the_mean_size": 3.7, "mean_absolute_difference_in_changes_between_members_as_percent_of_their_mean_size": 15.9}, "rev-vdW-DF2 against r²SCAN+rVV10": {"on_each_member's_sign": {"agree": 2, "disagree": 0}, "on_each_pair's_order": {"agree": 1, "disagree": 0}, "mean_difference": 0.165, "mean_absolute_difference_as_percent_of_the_mean_size": 11.0, "mean_absolute_difference_in_changes_between_members_as_percent_of_their_mean_size": 13.0}, "ωB97M-V against r²SCAN+rVV10": {"on_each_member's_sign": {"agree": 2, "disagree": 0}, "on_each_pair's_order": {"agree": 1, "disagree": 0}, "mean_difference": 0.06, "mean_absolute_difference_as_percent_of_the_mean_size": 4.0, "mean_absolute_difference_in_changes_between_members_as_percent_of_their_mean_size": 5.8}, "RPBE against r²SCAN+rVV10": {"on_each_member's_sign": {"agree": 2, "disagree": 0}, "on_each_pair's_order": {"agree": 0, "disagree": 1}, "mean_difference": 0.75, "mean_absolute_difference_as_percent_of_the_mean_size": 49.8, "mean_absolute_difference_in_changes_between_members_as_percent_of_their_mean_size": 107.2}}}, {"quantity": "the reaction energy, in eV", "methods_and_checks": ["Plane-wave PAW DFT on slabs in the DFT code, with no zero-point terms. A learned potential proposed the structures, r²SCAN+rVV10 converged them, and any other method is a single point on those. This sort of step missed our check against measurements. Against 4 measured apparent activation energies, of silanes with silica's OH and of water with Al–CH₃, with zero-point terms added, r²SCAN+rVV10 was off by 0.27 eV on average (31% of their mean size), and too low in 2. On the same structures the error was 0.26 eV (30%) in HSE06-D3(BJ), 0.28 eV (33%) in rev-vdW-DF2, 0.48 eV (56%) in RPBE. Of 5 differences over 0.3 eV between those cases, r²SCAN+rVV10 had the right sign in 3, and was off by 0.45 eV (55%) on average. One reference was measured in supercritical CO₂, and one is our slope through two measured rates. No barrier of a metal precursor, or on a nitride, was checked. As a rough test of energies, one molecule's ligand exchanges in r²SCAN+rVV10 released this share of a whole cycle's measured heat, which includes the film's condensation: 72% for Al₂O₃. RPBE has no dispersion term, so can put a state that dispersion binds, as it does a large adsorbed molecule, far too high. The methods' agreement is therefore also counted without it."], "members": [{"member": "none", "r²SCAN+rVV10": 0.06, "HSE06-D3(BJ)": 0.24, "rev-vdW-DF2": 0.03, "RPBE": -0.04, "ωB97M-V": 0.07}, {"member": "one H₂O from the gas, which passes the proton on", "note": "Its own record lists a doubt.", "r²SCAN+rVV10": 0.05, "HSE06-D3(BJ)": 0.24, "rev-vdW-DF2": 0.03, "RPBE": -0.04, "ωB97M-V": 0.07}], "agreement": {"margin": 0.03, "all methods but RPBE": {"on_each_member's_sign": {"agree": 0, "disagree": 0, "too_close_to_tell": 2}, "on_each_pair's_order": {"agree": 0, "disagree": 0, "too_close_to_tell": 1}}, "all methods": {"on_each_member's_sign": {"agree": 0, "disagree": 2}, "on_each_pair's_order": {"agree": 0, "disagree": 0, "too_close_to_tell": 1}}, "HSE06-D3(BJ) against r²SCAN+rVV10": {"on_each_member's_sign": {"agree": 2, "disagree": 0}, "on_each_pair's_order": {"agree": 0, "disagree": 0, "too_close_to_tell": 1}, "mean_difference": 0.185, "mean_absolute_difference_as_percent_of_the_mean_size": 336.4, "mean_absolute_difference_in_changes_between_members_as_percent_of_their_mean_size": null}, "rev-vdW-DF2 against r²SCAN+rVV10": {"on_each_member's_sign": {"agree": 0, "disagree": 0, "too_close_to_tell": 2}, "on_each_pair's_order": {"agree": 0, "disagree": 0, "too_close_to_tell": 1}, "mean_difference": -0.025, "mean_absolute_difference_as_percent_of_the_mean_size": 45.5, "mean_absolute_difference_in_changes_between_members_as_percent_of_their_mean_size": null}, "ωB97M-V against r²SCAN+rVV10": {"on_each_member's_sign": {"agree": 2, "disagree": 0}, "on_each_pair's_order": {"agree": 0, "disagree": 0, "too_close_to_tell": 1}, "mean_difference": 0.015, "mean_absolute_difference_as_percent_of_the_mean_size": 27.3, "mean_absolute_difference_in_changes_between_members_as_percent_of_their_mean_size": null}, "RPBE against r²SCAN+rVV10": {"on_each_member's_sign": {"agree": 0, "disagree": 2}, "on_each_pair's_order": {"agree": 0, "disagree": 0, "too_close_to_tell": 1}, "mean_difference": -0.095, "mean_absolute_difference_as_percent_of_the_mean_size": 172.7, "mean_absolute_difference_in_changes_between_members_as_percent_of_their_mean_size": null}}}]}